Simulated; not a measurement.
{"formula": "ZnMn3O10", "space_group": "P-1", "property": "effective masses", "method": {"name": "r²SCAN+U+rVV10 without spin–orbit coupling or phonons, as the bare bands' conductivity masses, averaged over each edge's carriers at 300 K", "program": "The DFT code and BoltzTraP2 26.3.1"}, "notes": ["A carrier's mass is the harmonic mean over directions.", "The distance to the next band is the least at one k-point, among the states within 0.1 eV of the edge.", "The moments are held in their order, which a real crystal may have lost at 300 K. Another order, even of nearly the same energy, can halve or double a heavy mass.", "Values are capped at 50 mₑ. A heavier mass is only rough, and the interpolation's noise can make it far too light.", "These masses can depend strongly on the U, and with the same U two codes differed by a quarter in one of our tests. Real carriers in such a crystal may hop as small polarons, which are left out.", "The remaining notes are on the crystal's structure and ground state.", "In our tests on oxides, the gap in r²SCAN with a U missed measured ones by 0.5 eV on average, and was about as often too wide as too narrow.", "r²SCAN+U+rVV10 can choose the wrong magnetic order, or give one to a crystal that really has none."], "caution": "Some of these results are doubtful; see the notes after them.", "values": {"electron_mass_mₑ": "over 50", "electron_masses_by_direction_mₑ": {"at 4° from b": "over 50", "at 6° from the normal to the bc plane": "over 50", "normal to the ab plane": "over 50"}, "electron_mass_within_layers_mₑ": "over 50", "electron_density_of_states_mass_mₑ": 16, "effective_density_of_conduction_states_at_300_K_per_cm3": 1.6e+21, "distance_to_the_next_conduction_band_of_its_spin_eV": 0.15, "hole_mass_mₑ": "over 50", "hole_masses_by_direction_mₑ": {"at 7° from b": 46, "at 8° from the normal to the bc plane": "over 50", "normal to the ab plane": "over 50"}, "hole_mass_within_layers_mₑ": "over 50", "hole_density_of_states_mass_mₑ": 20, "effective_density_of_valence_states_at_300_K_per_cm3": 2.3e+21, "distance_to_the_next_valence_band_of_its_spin_eV": 0.01}, "structure": {"cell": {"a": 7.568, "b": 7.563, "c": 7.85, "alpha": 114.08, "beta": 82.39, "gamma": 119.93}, "sites": [["Zn", "2i", 0.0219, 0.1039, 0.2175], ["Mn", "2i", 0.1427, 0.7146, -0.0006], ["Mn", "2i", 0.2856, 0.4288, 0.0017], ["Mn", "2i", 0.4281, 0.1431, 0.0006], ["O", "2i", 0.0392, 0.1934, 0.8564], ["O", "2i", 0.0595, 0.468, 0.4966], ["O", "2i", 0.1089, 0.5386, 0.1354], ["O", "2i", 0.2024, 0.0065, 0.5092], ["O", "2i", 0.1953, 0.8788, 0.854], ["O", "2i", 0.2204, 0.1659, 0.4924], ["O", "2i", 0.32, 0.6035, 0.8679], ["O", "2i", 0.2772, 0.279, 0.1476], ["O", "2i", 0.3911, 0.9673, 0.1344], ["O", "2i", 0.46, 0.3144, 0.8658]], "relaxed_in": "r²SCAN+U+rVV10 (U = 1.7 eV on Mn)", "starting_structure": "a calculated one from the Alexandria database"}, "ground_state": {"method": "r²SCAN+U+rVV10", "program": "dft", "energy_above_hull_meV_per_atom": 75, "magnetic_order": "antiferromagnetic", "kind_of_order_is_decided_in_this_method": false}, "notes_on_the_results": {"notes": ["Electrons: 69 mₑ at 4° from b, 320 at 6° from the normal to the bc plane and 3100 normal to the ab plane, with a harmonic mean of 170. Within the layers the mass runs from 69 mₑ at 4° from b to 320 at 6° from the normal to the bc plane, with a harmonic mean of 110. Their density-of-states mass, with all bands and valleys, is 15.7 mₑ. At the edge's own wavevector, the next band of its spin lies 0.19 eV higher. Among the states within 0.1 eV of the edge, that vertical distance falls to about 0.15 eV.", "Holes: 46.5 mₑ at 7° from b, 110 at 8° from the normal to the bc plane and 21000 normal to the ab plane, with a harmonic mean of 98. Within the layers the mass runs from 46.5 mₑ at 7° from b to 110 at 8° from the normal to the bc plane, with a harmonic mean of 65, or 48.2 with the heavier counted as 50. Their density-of-states mass, with all bands and valleys, is 20.2 mₑ. At the edge's own wavevector, the next band of its spin lies 0.05 eV lower. Among the states within 0.1 eV of the edge, that vertical distance falls to about 0.01 eV.", "The gap of these bands, 1.99 eV, is well under HSE06's, 3.51, but HSE06 can overstate the gaps of such compounds, so either may be the nearer.", "The magnetic cell is twice as large as the crystal's primitive cell. That folds the bands, so the next band can be the same one, brought from another wavevector.", "The remaining notes are on the crystal's structure and ground state.", "The crystal's relaxation moved far from the starting structure.", "The crystal holds O₂ or O₃ units that are hardly reduced. They gain from oxygen's fitted energy without having reacted, so it looks more stable than it is.", "The magnetic order is undecided, since the lowest states are too close to rank with confidence.", "In its magnetic order, a distortion shifts atoms by up to 0.02 Å, which is averaged out in the structure that is given."], "on_the_method": {"known_error": "We have no test on magnets or on bands as narrow as its electrons' and holes', whose masses depend strongly on the functional and the U, and whose real carriers often hop as small polarons."}}, "run_times": {"this_property": ["r²SCAN+U+rVV10 single point with band energies, 7 runs (56 atoms, 72 k-points, spin-polarised): from 3.2 min (bands at 41 k-points) to 12 min (bands at 160 k-points) on 16 vCPUs (Intel Xeon), summing to 54 min.", "BoltzTraP2, band interpolation and Boltzmann transport (56 atoms, 28 bands, 63 irreducible k-points): 10 s on 4 vCPUs (AMD EPYC).", "Together these used 14 vCPU-hours."]}}